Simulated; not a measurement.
{"formula": "Ir2CrGe", "space_group": "I4/mmm", "property": "relaxed structure and formation energy", "method": {"name": "r²SCAN", "program": "our DFT code", "known_error": "On magnetic metals in our tests, it missed measured formation enthalpies by 0.08 eV per atom and volumes by 2% on average. Its competing phases and elements may have used any of our builds. Put on one zero, their energies agreed within 0.13 meV per atom in nine of ten, but about one magnetic run in fifty ended in another state."}, "notes": ["A learned potential took the relaxation's first steps, and DFT finished it. No distortion of lower symmetry was looked for, except any that an order of spins or orbitals brings, so the crystal may be unstable against one.", "The values with spin–orbit coupling rest on a further run, with no atom moved and the spins started along c. All the others leave it out. In our tests on six compounds, our DFT code and VASP differed by 0.01 eV per atom on average in the coupling's effect on the formation energy.", "The hull is built from a list of measured and predicted phases of these elements, in the same method. Most of those were relaxed by a learned potential and then loosely by DFT, which in a few left the potential's cell as it was.", "In our tests the cohesive energies of 22 transition metals missed by 0.4 eV per atom on average, and a compound carries its elements' errors in proportion.", "The states at the Fermi level are averaged over about 0.1 eV.", "r²SCAN puts the magnetic metals Cr, Fe and Co too low in energy beside many of their compounds, so one that has been made can seem unstable, most of all where that element is among its competing phases. In our tests, the formation energies of CoSb, Co₂P, Zr₂Co, HfCo₂, FeGe, FeSi and Cr₃Si lay about 0.1 to 0.2 eV per atom above measured ones, but those of Pt's alloys with Cr or Fe (CrPt₃, FePt, FePt₃ and Fe₃Pt) lay about as far below.", "r²SCAN can give a metal moments that are too large, or that the real one lacks, and can choose the wrong order."], "values": {"formation_energy_eV_per_atom": -0.286, "energy_above_hull_meV_per_atom": 12, "cohesive_energy_eV_per_atom": 5.69, "band_gap_eV": 0.0, "states_at_fermi_level_per_eV_per_atom": 0.28, "unenhanced_sommerfeld_coefficient_mJ_per_K2_per_mol_of_atoms": 0.67, "density_g_per_cm3": 15.27, "volume_Å3_per_atom": 13.84, "magnetic_order": "antiferromagnetic", "kind_of_order_is_decided_in_this_method": true, "net_moment_μB_per_formula_unit": 0.0, "formation_energy_with_spin_orbit_eV_per_atom": -0.263, "band_gap_with_spin_orbit_eV": 0.0, "states_at_fermi_level_with_spin_orbit_per_eV_per_atom": 0.3, "dimensions_of_bonding": 3, "is_polar": false, "nearest_neighbours_Å": {"Ir–Cr": 2.66, "Ir–Ge": 2.66}, "neighbours": {"Ir": "4 Cr at 2.66 Å, 4 Ge at 2.66 Å and 4 Ir at 2.79 Å [cuboctahedron]", "Cr": "8 Ir at 2.66 Å and 4 Ge at 2.79 Å [cuboctahedron]", "Ge": "8 Ir at 2.66 Å and 4 Cr at 2.79 Å [cuboctahedron]"}, "shortest_distances_of_other_pairs_Å": {"Cr–Cr": 3.94, "Ge–Ge": 3.94}, "lowest_mixture_of_other_formulas": [{"formula": "CrIr", "space_group": "Pmma", "share_of_atoms": 0.45, "formation_energy_eV_per_atom": -0.249, "structure_is_by_analogy": true}, {"formula": "Ir4Ge5", "space_group": "P-4c2", "share_of_atoms": 0.45, "formation_energy_eV_per_atom": -0.355, "structure_is_from": "the Materials Project"}, {"formula": "CrIr3", "space_group": "Pm-3m", "share_of_atoms": 0.1, "formation_energy_eV_per_atom": -0.249, "structure_is_from": "the Materials Project"}], "energy_above_that_mixture_meV_per_atom": 12}, "structure": {"cell": {"a": 3.943, "c": 7.12}, "sites": [["Ir", "4d", 0, 0.5, 0.25], ["Cr", "2a", 0, 0, 0], ["Ge", "2b", 0, 0, 0.5]], "relaxed_in": "r²SCAN", "before_relaxation": {"source": "a calculated one from the Alexandria database", "space_group": "I4/mmm", "cell": {"a": 3.952, "c": 7.21}, "sites": [["Ir", "4d", 0, 0.5, 0.25], ["Cr", "2a", 0, 0, 0], ["Ge", "2b", 0, 0, 0.5]]}}, "notes_on_the_results": {"notes": ["The formation energy is relative to fcc Ir, antiferromagnetic bcc Cr and diamond Ge.", "Another structure of this formula, one built by analogy with a form of Co₂CrGe, in space group Fm-3m, lies 147 meV per atom above the crystal.", "It has no gap, as the valence and conduction bands overlap, by at least 0.47 eV.", "With spin–orbit coupling it has no gap, as the valence and conduction bands overlap by at least 0.43 eV. Without it there is none, as they overlap by at least 0.47 eV. The two overlaps come from different k-points, so a change in them needn't all be the coupling's."]}, "run_times": {"relaxation_and_ground_state": ["The learned potential PET-OMat, first guess at the structure, which DFT may not use (4 atoms): 7 s on 4 vCPUs (AMD EPYC).", "Our DFT code, r²SCAN single point, 10 runs: from 5 s (4 atoms, 800 k-points, light settings) to 22 s (8 atoms, 810 k-points, spin-polarised) on 4 vCPUs, summing to 1.8 min.", "Our DFT code, r²SCAN single point, 3 runs (spin-polarised, light settings): from 10 s (8 atoms, 500 k-points) to 15 s (16 atoms, 256 k-points) on 16 vCPUs, summing to 40 s.", "Our DFT code, r²SCAN relaxation (4 atoms, 800 k-points, spin-polarised, 6 steps): 20 s on 4 vCPUs (AMD EPYC).", "Our DFT code, r²SCAN relaxation, 3 runs (spin-polarised): from 10 s (8 atoms, 384 k-points, 5 steps) to 14 s (4 atoms, 3,888 k-points, 4 steps) on 16 vCPUs (AMD EPYC), summing to 36 s.", "Our DFT code, r²SCAN single point with band energies, 2 runs (8 atoms, 810 k-points, spin-polarised): 14 s (bands at 205 k-points) and 19 s (bands at 557 k-points) on 16 vCPUs (AMD EPYC).", "Our DFT code, r²SCAN single point with band energies, 2 runs (8 atoms, 810 k-points, bands at 18 k-points, spin-polarised): 24 to 27 s each on 4 vCPUs (AMD EPYC).", "Our DFT code, r²SCAN single point with density of states (8 atoms, 216 k-points, 1,728-point k-mesh for the density of states, spin-polarised): 13 s on 16 vCPUs (AMD EPYC).", "Our DFT code, r²SCAN+SOC single point with density of states (8 atoms, 216 k-points, 1,728-point k-mesh for the density of states): 23 s on 16 vCPUs (AMD EPYC).", "Our DFT code, r²SCAN+SOC single point with band energies (8 atoms, 216 k-points, bands at 11 k-points): 30 s on 4 vCPUs (AMD EPYC).", "Together these used 53 vCPU-minutes."]}}